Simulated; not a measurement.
{"material": "amorphous Al₃₉B₃₈Si₂₃ oxynitride with 47% N", "nominal_atomic_percent": {"Al": 16.9, "B": 16.47, "N": 26.63, "O": 30.03, "Si": 9.97}, "how_its_cells_were_made": "The learned potential PET-MAD-S 1.6 cooled 6 melts of about 98 atoms (starting temperature 3800 to 4200 K) at 100 to 120 K/ps, with its pressure corrected to DFT's, to 45% of their starting temperature, and then to 300 K in a few ps. VASP, in r²SCAN+rVV10 without spin, then relaxed each glass's atoms and volume at 0 K. Springs kept the hot anions from pairing. So fast a quench leaves more disorder than a real glass has, and the composition may really crystallise or unmix.", "caution": "Some of these results are doubtful; see the notes after them.", "cell": "Number 5 of 6. One cell's values scatter about the glass's.", "atoms_in_the_cell": {"Al": 16, "B": 16, "N": 26, "O": 29, "Si": 10}, "structure": {"method": "A learned potential's quench, last relaxed in r²SCAN+rVV10 by our DFT code.", "cubic_cell_side_angstrom": 10.224, "positions_angstrom": {"Al": [[0.57, 2.53, 7.43], [8.16, 3.94, 10.11], [9.93, 8.39, 9.05], [4.15, 3.11, 8.8], [1.17, 7.53, 6.92], [7.52, 6.19, 5.57], [2.78, 5.83, 9.42], [1.8, 9.14, 4.07], [5.98, 8.16, 6.33], [8.3, 4.48, 2.96], [1.14, 5.05, 2.12], [5.21, 6.42, 8.13], [3.55, 9.02, 6.5], [8.53, 0.58, 0.35], [1.23, 0.55, 9.64], [10.01, 2.38, 2.19]], "B": [[6.05, 9.64, 1.67], [7.31, 10.08, 3.84], [4.76, 9.52, 3.87], [6.7, 1.86, 9.2], [4.34, 6.22, 5.87], [7.88, 2.28, 4.09], [2.36, 8.52, 9.67], [10.15, 7.03, 2.93], [5.15, 0.35, 8.08], [2.96, 1.39, 7.45], [8.74, 0.91, 5.87], [5.63, 3.45, 4.13], [4.0, 3.5, 6.05], [5.93, 5.77, 4.02], [8.77, 8.6, 6.45], [3.53, 2.41, 1.14]], "N": [[6.02, 9.87, 3.14], [9.49, 7.64, 7.29], [7.11, 9.63, 0.67], [9.31, 2.12, 6.44], [3.59, 4.94, 6.01], [3.83, 0.27, 7.51], [7.87, 2.12, 9.73], [9.25, 2.99, 3.87], [2.93, 2.47, 10.04], [3.3, 2.78, 7.14], [5.53, 6.58, 5.1], [9.81, 5.77, 2.8], [3.45, 9.35, 3.27], [8.91, 5.16, 8.92], [4.17, 7.29, 6.91], [0.45, 8.28, 3.0], [6.89, 3.12, 3.6], [5.11, 4.7, 3.64], [4.5, 5.01, 9.17], [1.57, 5.83, 7.95], [6.03, 9.37, 8.07], [5.47, 1.68, 8.7], [6.86, 6.39, 7.34], [2.28, 9.61, 0.38], [7.81, 0.96, 4.72], [1.5, 4.98, 0.28]], "O": [[9.27, 0.71, 2.0], [4.91, 9.29, 5.27], [0.19, 6.98, 9.9], [8.08, 7.89, 9.25], [2.55, 5.51, 2.99], [1.32, 6.4, 5.52], [5.79, 7.17, 9.73], [4.85, 9.34, 1.04], [4.6, 6.11, 1.53], [8.7, 4.89, 5.74], [0.9, 3.81, 6.08], [3.15, 7.46, 9.79], [9.1, 9.92, 6.48], [7.3, 5.85, 3.74], [0.46, 1.84, 0.38], [1.6, 1.17, 7.9], [1.95, 8.85, 5.83], [1.29, 3.27, 2.03], [6.76, 4.81, 0.52], [0.68, 0.33, 3.91], [9.77, 10.03, 9.57], [3.63, 1.29, 1.86], [7.72, 8.1, 5.68], [4.94, 2.89, 5.24], [0.62, 3.52, 8.86], [4.01, 3.59, 1.64], [1.52, 8.67, 8.49], [8.92, 3.65, 1.44], [8.29, 9.19, 3.48]], "Si": [[1.89, 5.17, 6.37], [1.42, 3.21, 0.16], [0.35, 5.46, 9.23], [5.47, 5.68, 0.27], [9.76, 9.74, 3.09], [3.43, 9.9, 1.61], [8.29, 6.56, 8.21], [6.63, 8.69, 9.53], [9.52, 3.53, 5.46], [3.95, 4.95, 2.51]]}}, "density": {"method": "The volume that VASP's r²SCAN+rVV10 gave after the learned potential's quench.", "known_error": "It was 4% from the measured density (root mean square) in 45 oxide glasses and dense films.", "g_per_cm3": 2.66}, "thermal_conductivity": {"method": "Calculated by the harmonic theory of Allen and Feldman, in r²SCAN+rVV10 without spin, by our plane-wave PAW DFT code. That relaxed the cell's atoms again at its volume, to 0.003 eV/Å, and found its force constants by perturbation theory, at 500 eV and Γ. They were interpolated to 4×4×4 wavevectors, with the long-ranged forces of the Born charges. A mode's diffusivity sums its couplings to the others by the heat flux, and we gave that sum's delta function a Gaussian's standard deviation of 1.9 meV, which is four spacings of the lower half of the modes. The modes have Bose–Einstein statistics, and the structure is frozen at every temperature. Anharmonicity, the long free paths of sound waves, any electrons' heat and a film's interfaces are left out.", "known_error": "It usually reads low, and it failed its check on films. For about 55 bulk oxide glasses at room temperature, it gave a median 0.8 of the measured value, and 0.65 to 1.1 for eight in ten. About a quarter of those were measured as diffusivities, which we multiplied by our own heat capacities. For 19 oxide and nitride films the median was 0.8 too, but that range was 0.5 to 1.6, and it predicted the changes between one laboratory's films no better than assuming none. In–Zn and In–Ga–Zn oxides read 0.45 to 0.75, and no oxide of Hf or Zr could be checked. Other temperatures are nearly unchecked, and the cold values can be much lower still, as Si₃N₄'s was at 100 K.", "at_300_k_w_per_m_k": 1.14, "along_x_y_and_z_at_300_k_w_per_m_k": [1.28, 1.23, 0.927], "by_temperature_w_per_m_k": {"100 K": 0.451, "150 K": 0.698, "200 K": 0.889, "250 K": 1.03, "300 K": 1.14, "400 K": 1.29, "500 K": 1.38, "600 K": 1.44}}, "dielectric_response": {"method": "Perturbation theory in r²SCAN+rVV10 by our DFT code, on a shifted 2×2×2 mesh, with the ions' part from the harmonic modes at Γ. One soft mode can dominate that part in a cell.", "known_error": "These weren't themselves checked against measurements. In 356 oxide cells both constants were a median 2% above those of a method in VASP, whose static constant erred by about 25% against measured oxides. That one was 1.6 to 1.8 times too high for five of nine films with much La or Zr, and only 0.4 to 0.6 of the four highest measured constants, those of Nb₂O₅, SrTa₂O₆, LaLuO₃ and a bismuth borate.", "electronic_dielectric_constant": 3.15, "static_dielectric_constant": 7.08, "mean_born_charges_e": {"Al": 2.8, "B": 2.06, "N": -2.13, "O": -1.88, "Si": 3.22}}, "notes_on_the_results": {"caution": ["In this cell, as last relaxed in r²SCAN+rVV10 by our DFT code, boron has only two neighbours within 2 Å at 2 of 16 sites. The learned potential's fast quench often leaves such atoms, which a real glass needn't have. In r²SCAN+rVV10, cells with them typically have a harmonic mode at 1,800 to 2,100 cm⁻¹, which cells without them lack."]}, "run_times": ["r²SCAN+rVV10 relaxation, perturbation theory with a field and Allen–Feldman sums in our DFT code (97 atoms): 312 s on 16 vCPUs (AMD EPYC)."]}